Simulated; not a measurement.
{"formula": "Ba3Pd2Sn3", "space_group": "Cmcm", "property": "Bader charges", "method": {"name": "r²SCAN, with Bader's analysis of the density", "program": "our DFT code", "known_error": "In our tests on over 100 crystals, our DFT code's and VASP's mean charges of an element differed by 0.01 e in the median, and by about 0.3 e at most, in perchlorates, where our DFT code's match a calculation with all the electrons."}, "notes": ["Sites are numbered by element in the order of the structure's list, and are given only where an element's atoms differ by 0.05 e or more.", "A Bader charge is not an oxidation state: in a salt it's usually smaller, and in an alloy it also counts how the atoms share the space.", "Our own script averages the atoms' charges, and gives any maximum of the density on a bond between two like atoms of a non-metal or metalloid to those atoms.", "Electrons between the atoms, as in an electride, count as an atom's unless the density has a maximum there.", "The values leave out spin–orbit coupling."], "values": {"mean_charges_e": {"Ba": 1.2, "Pd": -0.97, "Sn": -0.56}, "charges_of_unlike_sites_e": {"Sn1": -1.03, "Sn2": -0.32}, "mean_basin_volumes_Å3": {"Ba": 30.1, "Pd": 27.1, "Sn": 35.2}}, "structure": {"cell": {"a": 4.646, "b": 12.33, "c": 17.473}, "sites": [["Ba", "4c", 0, 0.1722, 0.25], ["Ba", "8f", 0, 0.4652, 0.1068], ["Pd", "8f", 0, 0.2351, 0.6114], ["Sn", "4c", 0, 0.8747, 0.25], ["Sn", "8f", 0, 0.1865, 0.041]], "relaxed_in": "r²SCAN", "starting_structure": "a calculated one from the Alexandria database"}, "ground_state": {"method": "r²SCAN", "program": "our DFT code", "energy_above_hull_meV_per_atom": 87, "magnetic_order": "none"}, "run_times": {"this_property": ["Our DFT code, r²SCAN single point with Bader charges (16 atoms, 192 k-points): 38 s on 16 vCPUs (Intel Xeon)."]}}